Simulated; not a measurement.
{"subject": "Segregation of O as an interstitial to the coincidence interface of Si-terminated CoSi2(111) with Ta-terminated WC-type TaN(0001)", "series": ["Guests as interstitials at the coincidence interface of Si-terminated CoSi2(111) with Ta-terminated WC-type TaN(0001), in which the guest changes", "O as an interstitial at the interfaces of CoSi2 (fluorite), in which the other material or the faces that meet changes"], "method": "Plane-wave PAW r²SCAN, at a cutoff of 540 eV, with no spin–orbit coupling, zero-point energy or entropy. The periodic cell has 189 sites and one guest for every 0.86 nm² of the interface, 9.9 Å from its images. Its size is fixed, and its second interface, whose atoms are held, is 15.5 Å away across the CoSi2. The learned potential PET-MAD proposed forms at the interface from 66 starts. r²SCAN relaxed 7 of those forms, mostly the likeliest to be lowest. The perfect crystal, in a cell of 96 sites, was searched likewise. Throughout, the perfect crystal included, the guest is an added atom. It may prefer another sort of site, which isn't compared here. A guest beside a vacancy wasn't tried, and a large one may lie lower there. Nor was it tried on the sites of the TaN or inside that, where it may lie lower. Relaxations ran to 0.015 eV/Å, looser than the program's default, on 4 k-points with a Gaussian smearing of 0.25 eV. Each energy is a single point on 24 k-points, at a smearing of 0.15 eV, with a search for lower electronic states, extrapolated to no smearing. In those the program solves a few k-points and interpolates to the rest, which isn't its default, and the search's trials take a coarser mesh. The other cells' meshes are about as dense. The other methods are such single points on r²SCAN's lowest structures, scaled to their own volume of CoSi2: PBEsol (510 eV, lengths × 0.9993) and RPBE (510 eV, lengths × 1.0144). Neighbours are an element's atoms up to 1.25 times as far as its nearest. A segregation energy is a form's energy less that of the guest's lowest form in the perfect crystal, so a negative one means that the interface binds it. Whether the guest would dissolve or precipitate isn't tested.", "known_errors": "In our tests on 6 cases at interfaces, twice the area moved the lowest segregation energy by 0.04 eV on average (8% of the mean size, and at most 0.11 eV), and the change in the work of separation by 0.07 eV on average (8% of the mean size, and at most 0.18 eV). Harder searches on other potentials found a form over 0.05 eV lower, in the bulk or at the interface, in none of 20 random cases, and on the faces in 4 of 20. None of those tests had a compound wire or SiO2. An added guest in a conducting compound has many forms. ", "lab_check": "Too few measurements could be compared to pass or fail our segregation energies at interfaces. Against the only one, a loosely measured enthalpy at Al's interface with Al₂O₃, r²SCAN bound the guest too weakly, by 57% of the measured size.", "clean_interface": {"method": "r²SCAN", "surface_cells_of_wire_and_partner": [7, 12], "angle_between_their_shortest_lattice_vectors_deg": 10.9, "wire_strain_percent": 0, "partner_principal_strains_percent": [-2.2, -2.2], "wire_thickness_A": 15.5, "partner_thickness_A": 11.0, "wire_atoms_in_a_full_layer": 21, "wire_atoms_added_at_the_interface": 0, "wires_outer_layers": [{"atoms": 21, "spacing_from_the_partners_first_layer_A": 2.78}], "pairs_across_the_interface": {"Co-N": {"shortest_A": 3.96}, "Co-Ta": {"shortest_A": 2.75, "within_3.55_A": {"pairs_per_nm2": 21.0, "mean_A": 3.06}}, "Si-N": {"shortest_A": 3.57}, "Si-Ta": {"shortest_A": 2.42, "within_3.37_A": {"pairs_per_nm2": 25.7, "mean_A": 2.79}}}, "a_layer_of_the_wire": "It has 3 planes, over which its values are means. The outermost plane is 2.15 Å from the partner's first layer.", "work_of_separation_J_m2": 3.88, "work_of_parting_one_layer_within_the_wire_J_m2": 2.96, "found_by": "learned potentials' searches over translations and the number of the wire's formula units, with the lowest forms relaxed in r²SCAN. The orientation and termination were chosen, and the interface was kept sharp."}, "in_the_perfect_crystal": [{"form": "interstitial", "r²SCAN": {"nearest_site_of_the_clean_cell_A": 1.33, "guest_to_neighbours_A": {"Si": [1.65, 1.65], "Co": [1.98, 1.98]}, "guest_Voronoi_volume_A3": 10.4, "largest_move_of_the_host_A": 0.32, "guest_Bader_charge_e": -1.7}}], "at_the_interface": [{"form": "interstitial, on the plane", "such_places_per_nm2": 1.17, "r²SCAN": {"nearest_site_of_the_clean_cell_A": 1.63, "guest_to_neighbours_A": {"Si": [1.8], "Ta": [2.01, 2.04, 2.05]}, "guest_Voronoi_volume_A3": 10.5, "largest_move_of_the_host_A": 0.44, "guest_Bader_charge_e": -1.46, "segregation_energy_eV": -1.56}}, {"form": "interstitial, on the plane", "such_places_per_nm2": 1.17, "r²SCAN": {"nearest_site_of_the_clean_cell_A": 1.89, "guest_to_neighbours_A": {"Si": [1.82], "Ta": [2.01, 2.05, 2.07], "Co": [2.4, 2.99]}, "guest_Voronoi_volume_A3": 10.4, "largest_move_of_the_host_A": 0.56, "guest_Bader_charge_e": -1.45, "segregation_energy_eV": -1.52}}, {"form": "interstitial, on the plane", "such_places_per_nm2": 1.17, "r²SCAN": {"nearest_site_of_the_clean_cell_A": 1.9, "guest_to_neighbours_A": {"Ta": [1.99, 2.01, 2.04], "Co": [2.04], "Si": [2.41, 2.65, 2.71], "N": [2.58]}, "guest_Voronoi_volume_A3": 10.3, "largest_move_of_the_host_A": 0.44, "guest_Bader_charge_e": -1.25, "segregation_energy_eV": -1.35}}, {"form": "interstitial, on the plane", "such_places_per_nm2": 1.17, "r²SCAN": {"nearest_site_of_the_clean_cell_A": 1.39, "guest_to_neighbours_A": {"Si": [1.72], "Ta": [2.03, 2.04, 2.12], "Co": [2.22]}, "guest_Voronoi_volume_A3": 10.1, "largest_move_of_the_host_A": 0.65, "guest_Bader_charge_e": -1.51, "segregation_energy_eV": -1.31}}, {"form": "interstitial, on the plane", "such_places_per_nm2": 1.17, "r²SCAN": {"nearest_site_of_the_clean_cell_A": 1.58, "guest_to_neighbours_A": {"Si": [1.77], "Co": [2.04], "Ta": [2.04, 2.09, 2.09]}, "guest_Voronoi_volume_A3": 9.8, "largest_move_of_the_host_A": 0.48, "guest_Bader_charge_e": -1.48, "segregation_energy_eV": -1.3}}, {"form": "interstitial, on the plane", "such_places_per_nm2": 1.17, "r²SCAN": {"nearest_site_of_the_clean_cell_A": 1.68, "guest_to_neighbours_A": {"Si": [1.75], "Ta": [2.04, 2.04, 2.12], "Co": [2.11]}, "guest_Voronoi_volume_A3": 10.0, "largest_move_of_the_host_A": 0.64, "guest_Bader_charge_e": -1.5, "segregation_energy_eV": -1.24}}], "lowest_form": {"segregation_energy_eV": {"r²SCAN": -1.56, "PBEsol": -1.64, "RPBE": -1.47}, "agreement": "The methods agree on the sign. In r²SCAN, PBEsol and RPBE the interface binds the guest. They span 0.17 eV, or 10% of the largest."}, "cohesion": {"method": "The cell is parted between its two materials by 13 Å of vacuum, with a dipole correction, and relaxed. The change in the work of separation is the guest's energy on the faces less that in its lowest form at the interface (Rice and Wang's measure), so a positive one strengthens it and a negative one embrittles it. This is ideal brittle parting, with no plasticity, and it matters only as far as the guest gathers there. r²SCAN relaxed 5 of the potential's forms on the faces. The two materials stay joined at the cell's second interface.", "lab_check": "This sort missed its lab check, of the sign of a guest's effect on adhesion. With the guest in the lowest form that counted on either face, r²SCAN (in some cases r²SCAN+rVV10) had the right sign in 12 of 13 cases where it lowers a measured adhesion, and in 6 of 11 where it raises one (3 of 11 before we found values on oxides' faces unsound, and stopped counting them). With the guest kept on the wire's face those were 9 of 13 and 9 of 11. Most of the measurements are loose, and a bare face can be far more reactive than a real one.", "with_the_guest_on_the_face_of_the_wire": {"form": "added, 1.1 Å beyond the outermost plane of the face of CoSi2", "r²SCAN": {"guest_to_neighbours_A": {"Si": [1.61], "Co": [1.93]}, "largest_move_of_the_host_A": 0.21, "guest_Bader_charge_e": -1.38, "change_in_work_function_eV": 0.23, "segregation_energy_eV": -1.56}, "change_in_work_of_separation_eV_per_guest": {"r²SCAN": 0.0, "PBEsol": 0.03, "RPBE": -0.2}, "at_this_coverage": {"r²SCAN": {"J_m2": 0.0, "percent_of_the_clean_work": 0.0}}, "agreement": "In RPBE it lowers the work of this parting, which isn't the easiest. In r²SCAN and PBEsol the value is within 0.05 eV of zero. They span 0.23 eV, or 115% of the largest."}, "with_the_guest_on_the_face_of_the_other_material": {"form": "added, 1.2 Å beyond the outermost plane of the face of TaN", "r²SCAN": {"guest_to_neighbours_A": {"Ta": [2.04, 2.05, 2.05], "N": [2.68]}, "largest_move_of_the_host_A": 0.03, "guest_Bader_charge_e": -1.23, "change_in_work_function_eV": -0.06, "segregation_energy_eV": -4.6}, "change_in_work_of_separation_eV_per_guest": {"r²SCAN": -3.04, "PBEsol": -2.9, "RPBE": -2.98}, "at_this_coverage": {"r²SCAN": {"J_m2": -0.57, "percent_of_the_clean_work": -14.7}}, "agreement": "The methods agree on the sign. In r²SCAN, PBEsol and RPBE it lowers the work of separation of the interface. They span 0.14 eV, or 5% of the largest."}, "notes_on_the_results": {"doubts": ["The clean CoSi2 parts more easily within itself, so this isn't where the joint would break, and its own atoms may also gain by staying on the other face."]}}, "structure": {"about": "The lowest form at the interface, relaxed in r²SCAN, in Å, from the guest outwards. The interface is normal to z.", "cell": [[9.396, 3.255, 0.0], [-7.517, 6.51, 0.0], [-0.164, 0.915, 26.537]], "atoms": "O 0.00 0.00 0.00; Si -0.38 -1.09 -1.38; Ta -0.33 -1.54 1.24; Ta 1.59 0.65 1.11; Ta -1.25 1.22 1.08; Co 1.60 -0.08 -1.94; N -0.01 0.16 2.60; Si -0.36 0.98 -2.60; Si 1.69 2.09 -1.09; Co -2.33 -0.14 -1.74; Si -2.33 2.00 -1.14; Co -0.38 3.00 -1.50; Ta 2.49 -2.06 1.08; Ta -3.13 -0.90 1.13; Co -0.29 -3.30 -1.43; Ta 0.59 3.42 1.03; Si 1.59 -2.31 -2.48; Si 3.43 -1.07 -1.09; N 0.92 -2.57 2.63; N -1.89 -1.99 2.63; N 2.81 -0.39 2.55; N -2.82 0.73 2.55; N 1.86 2.32 2.51; N -0.96 2.88 2.48; Si -2.22 -2.33 -2.47; Ta -0.33 -1.46 4.05; Ta -2.21 -3.56 1.13; Ta 1.55 0.71 4.01; Ta 0.55 -4.17 1.17; Ta -1.28 1.26 4.00; Si 1.61 -0.13 -4.15; Si 3.52 0.94 -2.59; Ta 4.39 0.20 1.07; Si -4.29 -1.21 -1.06; Ta -4.10 1.81 1.02; Si -2.19 -0.13 -4.05; Co -0.30 0.96 -4.82; Si -4.12 1.01 -2.57; Co 3.43 -3.29 -1.45; Si -0.30 3.10 -3.98; Ta 2.49 -2.00 4.00; Si 1.55 4.22 -2.50; Ta -3.16 -0.91 4.01; Si -0.29 -3.38 -3.93; Ta 0.60 3.41 3.97; N 3.74 -3.10 2.50; N -0.99 -4.73 2.57; N -0.02 0.18 5.47; Co 1.59 -2.34 -4.75; N -4.72 -1.44 2.53; Co 5.45 -0.21 -1.42; Si -0.29 -1.24 -5.54; Co -2.17 -2.33 -4.73; Ta 0.60 -4.19 4.02; Ta -2.23 -3.64 4.01; Ta 4.36 0.17 3.98; Ta 5.32 -2.52 0.86; Ta -4.09 1.79 3.98; Co 3.52 0.92 -4.83; Ta -5.98 -0.34 0.98; N 0.92 -2.55 5.46; N -1.91 -2.00 5.46; N 2.79 -0.37 5.46; Si 1.60 2.04 -5.57; N -2.85 0.72 5.45; N 5.60 -0.91 2.51; N 1.85 2.34 5.45; N -0.97 2.88 5.43; Si 3.46 -3.37 -3.95; Si -5.89 1.90 -1.05; Co -5.97 -0.13 -1.97; Si 5.33 -2.31 -2.45; N -5.66 1.25 2.53; Si -2.16 2.06 -5.58; Co -4.04 1.00 -4.83; Si 5.37 -0.16 -3.96; Si 3.48 -1.26 -5.56; Si -4.01 -1.21 -5.57; Ta -0.34 -1.46 6.92; Ta 5.30 -2.55 3.94; Ta -1.28 1.26 6.91; Ta 1.53 0.71 6.96; Si -0.26 0.93 -7.11; Ta -5.98 -0.38 3.97; Si -5.91 -0.14 -4.18; N 4.66 1.80 5.44; N -3.79 3.42 5.43; N 0.90 5.04 5.44; Co 5.35 -2.31 -4.72; Si 7.31 -1.40 -1.07; Ta 2.48 -2.00 6.91; Si 1.62 -2.33 -7.07; Ta -3.16 -0.91 6.89; Ta 0.59 3.41 6.89; Si -2.14 -2.33 -7.06; N 5.60 -0.92 5.43; Co -0.25 -1.25 -7.84; N -5.66 1.24 5.44; Si 3.51 0.93 -7.12; Ta 4.35 0.18 6.90; Si -4.01 0.94 -7.11; Ta 3.41 2.88 6.90; Ta -4.10 1.80 6.91; Ta -2.23 3.97 6.87; Co 1.63 2.02 -7.85; Co -2.13 2.03 -7.86; N -0.03 0.17 8.40; Si -5.95 2.03 -5.57; Co 3.50 -1.25 -7.84; N -1.90 -2.00 8.30; N 0.92 -2.56 8.33; Si 1.63 -0.16 -8.62; N 2.78 -0.36 8.39; N -2.85 0.73 8.35; Si -2.12 -0.15 -8.60; N -1.01 2.88 8.32; Co -4.00 -1.24 -7.85; N 1.83 2.34 8.39; Si -0.25 3.10 -8.63; Si 5.38 -2.32 -7.06; Si 7.21 -1.22 -5.55; Co -7.85 0.97 -4.75; Si -0.26 -3.42 -8.62; N 4.67 1.82 8.33; N 0.89 5.04 8.30; N -3.81 3.43 8.34; Si 3.50 -3.41 -8.60; Ta -0.34 -1.50 9.81; Ta 7.17 -0.37 6.88; Ta -1.27 1.30 9.84; Co -5.90 2.02 -7.85; Ta -6.92 2.33 6.89; N 5.59 -0.90 8.29; N -5.67 1.24 8.34; Si 5.39 -0.16 -8.62; Ta 1.53 0.71 10.05; Si -0.20 -1.28 -10.13; Ta -3.09 -0.91 9.75; Ta 2.42 -2.00 9.83; Ta 0.55 3.44 9.79; Si -5.89 -0.16 -8.61; Si 1.63 1.99 -10.14; Si -2.09 2.01 -10.14; Si -7.78 0.93 -7.08; Ta 4.38 0.20 9.80; Co 7.26 -1.24 -7.84; Ta -2.28 4.04 9.74; Ta 3.44 2.85 9.83; Si 3.54 -1.23 -10.13; Ta -4.11 1.80 9.89; Si -3.98 -1.27 -10.14; Co 1.66 -0.18 -10.93; Co -2.06 -0.19 -10.90; Co -0.22 3.09 -10.94; Co -0.22 -3.44 -10.94; Si -0.21 0.91 -11.69; Si -5.87 2.00 -10.13; Co 3.54 -3.39 -10.90; Si -0.39 -0.23 11.96; Si 1.66 -2.35 -11.69; Si -2.08 -2.35 -11.70; Ta 7.17 -0.37 9.80; Ta -6.96 2.27 9.75; Si -3.98 0.91 -11.49; Co 5.43 -0.18 -10.94; Si 3.54 0.90 -11.70; Co -5.89 -0.20 -10.91; Si 1.65 2.86 11.95; Si 3.31 -0.45 11.96; Si -2.35 2.77 11.93; Si 7.29 -1.26 -10.14; Co -0.30 1.88 12.42; Co 1.44 -1.44 12.42; Si -4.16 -0.20 11.93; Co -2.22 -1.45 12.37; Co 3.44 1.73 12.42; Si 5.42 -2.34 -11.71; Si 1.69 -0.19 -13.18; Si -2.04 -0.19 -13.14; Co 5.28 -1.44 12.35; Si -0.22 3.03 -13.18; Si -5.84 2.85 11.93; Co -4.12 1.81 12.86; Si -0.15 -3.45 -13.18; Si 3.56 -3.42 -13.15; Si -7.73 0.90 -11.71; Si 7.16 -0.36 12.26; Si 5.43 -0.15 -13.18; Si -5.85 -0.21 -13.15; Co -7.89 1.80 12.35"}, "run_times": ["relaxations with the learned potential PET-MAD, which propose the guest's sites, 3 runs (96 to 189 atoms): 169 to 670 s each on 16 vCPUs (AMD EPYC, Intel Xeon).", "r²SCAN relaxation, 17 runs (96 to 190 atoms): 111 to 1,293 s each on 8 vCPUs (AMD EPYC, Intel Xeon).", "r²SCAN single point, with a search for lower electronic states, in the DFT code, 2 runs (96 to 97 atoms): 536 to 578 s each on 8 vCPUs (AMD EPYC).", "PBEsol stresses of the perfect crystal, for its lattice, in the DFT code (3 atoms): 6 s on 16 vCPUs (AMD EPYC).", "PBEsol single point, with a search for lower electronic states, in the DFT code, 2 runs (96 to 97 atoms): 272 to 289 s each on 8 vCPUs (AMD EPYC).", "RPBE stresses of the perfect crystal, for its lattice, in the DFT code (3 atoms): 6 s on 16 vCPUs (AMD EPYC).", "RPBE single point, with a search for lower electronic states, in the DFT code, 2 runs (96 to 97 atoms): 237 to 294 s each on 8 vCPUs (AMD EPYC).", "r²SCAN single point, with a search for lower electronic states, in the DFT code (189 atoms): 2,060 s on 16 vCPUs (Intel Xeon).", "r²SCAN single point, with a search for lower electronic states, in the DFT code, 9 runs (189 to 190 atoms): 76 to 662 s each on one H200.", "r²SCAN single point, with a search for lower electronic states, in the DFT code (190 atoms): 83 s on one H100.", "PBEsol single point, with a search for lower electronic states, in the DFT code, 6 runs (189 to 190 atoms): 31 to 58 s each on one H200.", "RPBE single point, with a search for lower electronic states, in the DFT code, 6 runs (189 to 190 atoms): 36 to 68 s each on one H200.", "r²SCAN relaxation, 8 runs (189 to 190 atoms): 18 to 41 s each on one H200.", "r²SCAN relaxation (189 atoms): 18 s on one H100."]}